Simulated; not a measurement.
{"formula": "SrFe2(P2O7)2", "space_group": "P-1", "property": "magnetocrystalline anisotropy and orbital moments", "method": {"name": "r²SCAN with spin–orbit coupling, in the projected form, by second variation, without the spins' canting", "program": "dft", "known_error": "On insulators with first-row d³ or high-spin d⁵ ions in our tests, it missed the measured anisotropy by up to 0.35 meV per magnetic atom. On eight of those in the DFT code, second variation missed by up to 0.13 meV, which was half of that crystal's measured value, and gave the wrong sign for one with a tiny anisotropy. r²SCAN has no unique form for spins that can tilt. On 60 random magnets with small cells, in the DFT code but with older PAW data and coarser k-meshes, the spin–orbit part in its multicollinear form, which we trust less, differed from the projected form's by a median of 21%, and had the other sign for 6."}, "notes": ["The anisotropy is for 0 K, and includes the dipolar energy. We haven't tested the orbital moments against measurements.", "The remaining notes are on the crystal's structure and ground state.", "In our tests on oxides, the gap in r²SCAN with a U missed measured ones by 0.5 eV on average, and was about as often too wide as too narrow.", "r²SCAN+U can choose the wrong magnetic order, or give one to a crystal that really has none."], "caution": "Some of these results are doubtful; see the notes after them.", "values": {"anisotropy_constant_MJ_per_m3": 0.034, "anisotropy_energy_meV_per_magnetic_atom": 0.027, "easy_axis": "[1 −0.25 0.09]", "hard_axis": "[−0.07 1 0.51]", "direction_is_clear_of_the_known_error": false, "orbital_moments_μB": {"spins along [1 −0.25 0.09]": {"Fe1": 0.012, "Fe2": 0.013}, "spins along [−0.42 −0.55 1]": {"Fe1": 0.013, "Fe2": 0.013}}}, "structure": {"cell": {"a": 4.815, "b": 7.147, "c": 7.847, "alpha": 89.92, "beta": 87.62, "gamma": 72.84}, "sites": [["Sr", "1a", 0, 0, 0], ["Fe", "1b", 0, 0, 0.5], ["Fe", "1e", 0.5, 0.5, 0], ["P", "2i", 0.0362, 0.3794, 0.2446], ["P", "2i", 0.3815, 0.2307, 0.7012], ["O", "2i", 0.0895, 0.1932, 0.3444], ["O", "2i", 0.1116, 0.6473, 0.9202], ["O", "2i", 0.1793, 0.1008, 0.7077], ["O", "2i", 0.1897, 0.4473, 0.6509], ["O", "2i", 0.313, 0.4331, 0.2084], ["O", "2i", 0.3821, 0.8203, 0.4358], ["O", "2i", 0.4918, 0.2401, 0.8821]], "relaxed_in": "r²SCAN+U (U = 2.5 eV on Fe)", "starting_structure": "a measured one from the Crystallography Open Database"}, "ground_state": {"method": "r²SCAN+U", "program": "dft", "energy_above_hull_meV_per_atom": 0, "magnetic_order": "ferrimagnetic"}, "notes_on_the_results": {"notes": ["In the calculated order, spins are parallel out to 4.81 Å, and opposed in all of the Fe1–Fe2 pairs at 5.30 Å and in all at 5.44 Å. An element's sites are numbered as they come in the structure. The real crystal's pattern can be another.", "Spin–orbit coupling is added to the collinear state by second variation. In r²SCAN the spin moments within atomic spheres are Fe1 3.99, Fe2 −3.96, O1 0.07, O2 −0.08, O3 0.06, O5 −0.08, O6 0.08, O7 −0.06 μB. This calculation leaves out the U, so its moments and gap differ from the ground state's. Without spin–orbit coupling, and on a rough k-mesh, the gap is about 2.0 eV.", "The easiest direction comes out as [1 −0.25 0.09]. Spins along [−0.42 −0.55 1] cost 0.0273 meV per magnetic atom more, and along [−0.07 1 0.51], the hardest, 0.0591. The barrier between the first two is K = 0.0340 MJ/m³, to within about 0.0001 from the k-points and their smearing. K is less than semilocal functionals usually miss by in an insulator, so which direction is easier isn't settled.", "In meV per magnetic atom, the energy along [−0.42 −0.55 1] less that along [1 −0.25 0.09] is made of −0.0039 from spin–orbit coupling in second variation and +0.0312 from the dipolar fields between the atoms (without a sample's shape). Half the change in each element's spin–orbit energy is Sr +0.0047, Fe −0.0027, P −0.0019, O −0.0039. That splits what two elements cause together equally between them, and would add up to the first part if second order were exact.", "Orbital moments are means over a site's atoms, projected on orthogonalised (Löwdin) atomic orbitals, in second variation, and positive where parallel to the atom's spin.", "The dipolar part is summed over the spin density of the run without spin–orbit coupling. It leaves out each atom's field on itself, taking an atom to be all the points that lie nearest to it. With touching spheres as the atoms, it would be +0.0322 meV per magnetic atom, in place of +0.0312.", "In its projected form, r²SCAN sees the spin density only along the direction that is being tested, so a tilt of the spins away from that direction has no exchange field. Symmetry lets the spins cant when they lie along some of these directions. The projected form leaves out the energy of that canting, which can exceed the whole anisotropy, and reverse its sign. Second variation in the multicollinear form, which includes canting but can also give an ion a false anisotropy, above all one of spin ½, would make the whole energy along [−0.42 −0.55 1] less that along [1 −0.25 0.09] +0.0360 meV per magnetic atom, in place of +0.0273.", "The finest k-mesh has 360 points, with a smearing of 0.05 eV. The directions are compared by their free energies at that smearing. The PAW data and the cutoff, of 594 eV, are the defaults of the DFT code.", "The remaining notes are on the crystal's structure and ground state.", "Its opposed Fe moments are equal, as in an antiferromagnet, and it counts as ferrimagnetic only because no symmetry relates their sites."]}, "run_times": {"this_property": ["r²SCAN single point (21 atoms, 45 k-points, spin-polarised): 41 s on 4 vCPUs (Intel Xeon).", "NumPy and SciPy, dipolar sum over the spin density: 20 s on 4 vCPUs (Intel Xeon).", "r²SCAN single point with force-theorem magnetic anisotropy, continued from the converged state, 2 runs (21 atoms, 45 k-points, 360-point k-mesh for the non-self-consistent bands, spin-polarised): 6.0 to 7.3 min each on 4 vCPUs (Intel Xeon).", "Together these used 57 vCPU-minutes."]}}